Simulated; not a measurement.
{"formula": "Sr8MgAg2", "space_group": "C2/m", "property": "electric field gradients and quadrupole couplings", "method": {"name": "r²SCAN", "program": "dft", "known_error": "In our tests on 74 crystals, 83 quadrupole couplings of various elements lay typically 10% from the measured ones, and within 25% four times in five, though small ones can be far off."}, "notes": ["The gradients are for atoms at rest. Vzz is the tensor's principal value of largest size. A coupling is the size of eQVzz/h, for the isotope's tabulated quadrupole moment Q (Stone, IAEA, INDC(NDS)-0833, 2021). A site's number counts its element's sites in the structure's order."], "caution": "Some of these results are doubtful; see the notes after them.", "values": {"sites": {"Sr1": {"Vzz_1e21_V_per_m2": -3.1, "asymmetry": 0.96, "isotope": "87Sr", "quadrupole_coupling_size_MHz": 22.9, "highest_NQR_line_MHz": 3.51}, "Sr2": {"Vzz_1e21_V_per_m2": 4.07, "asymmetry": 0.54, "isotope": "87Sr", "quadrupole_coupling_size_MHz": 30.0, "highest_NQR_line_MHz": 4.88}, "Sr3": {"Vzz_1e21_V_per_m2": 2.58, "asymmetry": 0.8, "isotope": "87Sr", "quadrupole_coupling_size_MHz": 19.1, "highest_NQR_line_MHz": 3.01}, "Mg": {"Vzz_1e21_V_per_m2": -0.91, "asymmetry": 0.36, "Vzz_axis": "at 90° to its shortest bond (to Sr)", "isotope": "25Mg", "quadrupole_coupling_size_MHz": 4.37, "highest_NQR_line_MHz": 1.28}, "Ag": {"Vzz_1e21_V_per_m2": -0.74, "asymmetry": 0.92}}}, "structure": {"cell": {"a": 10.184, "b": 14.95, "c": 6.428, "beta": 104.35}, "sites": [["Sr", "4g", 0, 0.2434, 0], ["Sr", "4i", 0.3769, 0, 0.195], ["Sr", "8j", 0.1958, 0.1299, 0.5876], ["Mg", "2a", 0, 0, 0], ["Ag", "4h", 0, 0.3149, 0.5]], "relaxed_in": "r²SCAN", "starting_structure": "a calculated one from the Alexandria database"}, "ground_state": {"method": "r²SCAN", "program": "dft", "energy_above_hull_meV_per_atom": 66, "magnetic_order": "none"}, "notes_on_the_results": {"notes": ["At Sr1, Sr2, Sr3 and Ag, a coarser mesh of k-points may change the gradient by up to a quarter, or by 0.04 × 10²¹ V/m² where it is small.", "Where the asymmetry is near 1, Vzz's sign and axis say little."]}, "run_times": {"this_property": ["r²SCAN single point with electric field gradients, 2 runs (11 atoms): 14 s (200 k-points) and 25 s (441 k-points) on 16 vCPUs (AMD EPYC)."]}}